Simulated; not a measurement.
{"formula": "CsNa2VSe4", "space_group": "I-42m", "property": "relaxed structure and formation energy", "method": {"name": "r²SCAN+rVV10", "program": "dft"}, "notes": ["A learned potential took the relaxation's first steps, and DFT finished it. No distortion of lower symmetry was looked for, except any that an order of spins or orbitals brings, so the crystal may be unstable against one.", "The hull is built from a list of measured and predicted phases of these elements, in the same method. Most of those were relaxed by a learned potential and then loosely by DFT, which in a few left the potential's cell as it was.", "In our tests the cohesive energies of 22 transition metals missed by 0.4 eV per atom on average, and a compound carries its elements' errors in proportion.", "The formation energy is relative to bcc Cs, bcc Na, bcc V and trigonal Se.", "Our list of phases has no other structure of this formula, so none was compared.", "The gap in r²SCAN+rVV10 is typically 20 to 30% too narrow, by our tests."], "structure": {"cell": {"a": 7.45, "c": 8.94}, "sites": [["Cs", "2a", 0, 0, 0], ["Na", "4d", 0, 0.5, 0.25], ["V", "2b", 0, 0, 0.5], ["Se", "8i", 0.1775, 0.1775, 0.3542]], "relaxed_in": "r²SCAN+rVV10", "before_relaxation": {"source": "a calculated one from the Alexandria database", "space_group": "I-42m", "cell": {"a": 7.552, "c": 9.24}, "sites": [["Cs", "2a", 0, 0, 0], ["Na", "4d", 0, 0.5, 0.25], ["V", "2b", 0, 0, 0.5], ["Se", "8i", 0.1765, 0.1765, 0.357]]}}, "values": {"formation_energy_eV_per_atom": -1.127, "energy_above_hull_meV_per_atom": 40, "cohesive_energy_eV_per_atom": 3.47, "band_gap_eV": 1.26, "gap_is_direct": true, "least_direct_gap_eV": 1.26, "density_g_per_cm3": 3.65, "volume_Å3_per_atom": 31.01, "magnetic_order": "none", "dimensions_of_bonding": 3, "is_polar": false, "nearest_neighbours_Å": {"V–Se": 2.28, "Na–Se": 2.9, "Cs–Se": 3.64}, "neighbours": {"Cs": "8 Se (4 at 3.64 and 4 at 3.68 Å) [CsSe₈ triangular dodecahedron]", "Na": "4 Se at 2.90 Å [NaSe₄, with angles of 96 and 142°]", "V": "4 Se at 2.28 Å [VSe₄ tetrahedron]", "Se": "1 V at 2.28 Å, 2 Na at 2.90 Å and 2 Cs at 3.64 and 3.68 Å"}, "lowest_mixture_of_other_formulas": [{"formula": "Na3VSe4", "space_group": "P-42_1c", "share_of_atoms": 0.5, "formation_energy_eV_per_atom": -1.077, "structure_is_from": "our own calculations"}, {"formula": "Cs2NaVSe4", "space_group": "P2_1/m", "share_of_atoms": 0.5, "formation_energy_eV_per_atom": -1.256, "structure_is_by_analogy": true}], "energy_above_that_mixture_meV_per_atom": 40}, "notes_on_the_results": {"notes": ["Through its 4 Se, Na shares corners with 4 Na (Na–Se–Na 131°) and 4 V. Through its 4 Se, V shares corners with 8 Na. That count leaves out Cs.", "No moments survive from a start with parallel spins.", "The band gap is direct, at the zone-boundary point k = (0, 0, 1). Here k is in the reciprocal axes of the conventional cell."], "on_the_method": {"known_error": "On compounds with a large volume per atom in our tests, it missed measured formation enthalpies by 0.06 eV per atom and volumes by 1.7% on average. Its competing phases and elements may have used any of our builds. Put on one zero, their energies agreed within 0.13 meV per atom in nine of ten, but about one magnetic run in fifty ended in another state."}}, "run_times": {"relaxation_and_ground_state": ["The learned potential PET-OMat, first guess at the structure, which DFT may not use (8 atoms): 8 s on 4 vCPUs (AMD EPYC).", "r²SCAN+rVV10 single point, 2 runs (8 atoms): 17 s (192 k-points) and 22 s (45 k-points, spin-polarised) on 4 vCPUs (Intel Xeon).", "r²SCAN+rVV10 relaxation (8 atoms, 45 k-points, 5 steps): 19 s on 4 vCPUs (Intel Xeon).", "r²SCAN+rVV10 single point with band energies, 2 runs (8 atoms, 45 k-points): 12 s (bands at 37 k-points) and 15 s (bands at 3 k-points) on 4 vCPUs (Intel Xeon).", "Together these used 6.2 vCPU-minutes."]}}